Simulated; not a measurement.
{"formula": "Sc4MgRh2Zn", "space_group": "R-3m", "property": "orbital make-up of the electronic states", "method": {"name": "r²SCAN, with Löwdin's projections of the states", "program": "our DFT code", "known_error": "In our tests on 61 crystals, our DFT code and VASP agreed within 0.05 eV on a centre and 1 point on a share nine times in ten, but another choice of orbitals often changes a share by 10 to 60% of itself, and typically moves a centre by 0.1 eV, or by 0.3 for an early metal's d and 0.7 for a metal's p."}, "notes": ["Our DFT code projects the states on free atoms' orbitals, made orthogonal by Löwdin's method, and our own script averages over energy, so counts and shares are approximate.", "A shell's centre is the mean energy of the middle 80% of its filled states, over all its element's atoms, and its marks are the means around their 10% and 90% points. Its count includes its share of the bonds, so a formally empty shell has one too.", "In our tests against measurement (in arXiv:1505.05245 and arXiv:2007.11150), r²SCAN put the d states of Zn and Cd 1.6 to 3.2 eV too high.", "Energies are from the Fermi level, and states are counted down to −12 eV, or −17 for Sc 3d and Zn 3d. A shell may have gaps between its marks, so its centre is a mean and needn't be a level. Weight in a distant band can pull a mark far out, and the centre too.", "Densities of states are of both spins, and are converged to about 5%, except beside narrow peaks and in dips. Those at the Fermi level are averaged over about 0.1 eV, so beside a steep edge they take in its tail.", "The rest of the states lies in shells that aren't named, such as most elements' outer s, or in no orbital, as between the atoms. Most metals' empty p shells aren't projected on, so their neighbours' counts and shares take in part of that weight.", "The d shell of Sc is wide enough to take in part of the neighbours' states, so its weight in the filled states and at the Fermi level can be too high."], "values": {"filled_shells": {"Sc 3d": {"electrons_per_atom": 1.9, "centre_eV": -1.86, "lower_mark_eV": -3.8, "upper_mark_eV": -0.3}, "Rh 4d": {"electrons_per_atom": 8.4, "centre_eV": -2.62, "lower_mark_eV": -3.3, "upper_mark_eV": -1.8}, "Zn 3d": {"electrons_per_atom": 9.9, "centre_eV": -7.41, "lower_mark_eV": -7.5, "upper_mark_eV": -7.4}}, "states_at_the_fermi_level_per_eV_per_atom": 0.63, "mean_states_per_eV_per_atom_in_ranges_from_the_fermi_level": {"−1.5 to 0 eV": 0.52, "−0.3 to 0 eV": 0.64, "0 to 0.3 eV": 0.62, "0 to 1.5 eV": 0.98}, "shares_at_the_fermi_level_percent": {"Sc 3d": 57, "Rh 4d": 10, "the rest": 32}, "states_at_the_fermi_level_per_eV_per_atom_of_its_element": {"Sc 3d": 0.71, "Rh 4d": 0.26, "Zn 3d": 0.019}}, "structure": {"cell": {"a": 4.675, "c": 23.025}, "sites": [["Sc", "6c", 0, 0, 0.1283], ["Sc", "6c", 0, 0, 0.3787], ["Mg", "3a", 0, 0, 0], ["Rh", "6c", 0, 0, 0.2527], ["Zn", "3b", 0, 0, 0.5]], "relaxed_in": "r²SCAN", "starting_structure": "a calculated one from the Alexandria database"}, "ground_state": {"method": "r²SCAN", "program": "our DFT code", "energy_above_hull_meV_per_atom": 57, "magnetic_order": "none"}, "notes_on_the_results": {"notes": ["Within 1.5 eV of the Fermi level the density of states, per eV and atom and averaged over about 0.1 eV, is highest (1.87) at +1.30 eV. Within 1.5 eV of the Fermi level it is lowest (0.17) at −1.35 eV."]}, "run_times": {"this_property": ["Our DFT code, r²SCAN single point with density of states (8 atoms, 9×9×9 k-mesh, 17×17×17 k-mesh for the density of states): 19 s on 16 vCPUs (AMD EPYC)."]}}